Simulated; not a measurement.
{"formula": "Bi4O4I3Cl", "space_group": "Amm2", "property": "band gap", "method": {"name": "HSE06, without phonons or spin–orbit coupling, but for the values that name the coupling", "program": "dft", "known_error": "In our tests on 56 compounds of Tl, Pb or Bi, HSE06 without spin–orbit coupling missed the measured gap by 0.5 eV on average, and was usually too wide."}, "notes": ["The change that spin–orbit coupling makes to the gap is from HSE06 made self-consistent with it.", "In our tests on 16 gaps under 4 eV, HSE06 with the coupling was 0.2 eV narrower than measured on average, and it can be 1 eV narrower in an ionic crystal.", "Coordinates of k are in the reciprocal axes of the conventional cell."], "values": {"band_gap_eV": 2.33, "gap_type": "indirect, but nearly direct", "valence_top_at": "zone-boundary point k = (0.5, 0, 0)", "conduction_bottom_at": "zone-boundary point k = (0, 0, 1)", "least_direct_gap_eV": 2.36, "least_direct_gap_at": "zone-boundary point k = (0, 0, 1)", "band_gap_with_spin_orbit_eV": 1.89, "gap_type_with_spin_orbit": "direct, or nearly so", "least_direct_gap_with_spin_orbit_eV": 1.89}, "measured": ["Measured on Bi4ClI3O4 (alloy, P4/nmm): band gap 1.81 eV (optical absorption edge)."], "structure": {"cell": {"a": 3.963, "b": 7.904, "c": 18.009}, "sites": [["Bi", "2a", 0, 0, 0], ["Bi", "2a", 0, 0, 0.4986], ["Bi", "4e", 0.5, 0.2469, 0.6359], ["O", "2b", 0.5, 0, 0.0696], ["O", "2b", 0.5, 0, 0.5656], ["O", "4d", 0, 0.2507, 0.0677], ["I", "2a", 0, 0, 0.2366], ["I", "4e", 0.5, 0.2458, 0.8964], ["Cl", "2a", 0, 0, 0.7122]], "relaxed_in": "r²SCAN+rVV10", "starting_structure": "a calculated one, made by putting other elements into a structure from the Materials Project or the Crystallography Open Database and relaxing it with the learned potential PET-OMat"}, "ground_state": {"method": "r²SCAN+rVV10", "program": "dft", "energy_above_hull_meV_per_atom": 12, "band_gap_eV": 1.88, "band_gap_with_spin_orbit_eV": 1.46, "magnetic_order": "none"}, "run_times": {"this_property": ["HSE06 single point with band energies, 2 runs (12 atoms): 17 s (32 k-points, bands at 2 k-points) and 33 s (18 k-points, bands at 4 k-points) on 16 vCPUs.", "HSE06+SOC single point with band energies (12 atoms, 18 k-points, bands at 4 k-points): 1.9 min on 16 vCPUs (AMD EPYC).", "Together these used 43 vCPU-minutes."]}}